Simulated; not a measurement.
{"formula": "EuPt4In", "space_group": "F-43m", "property": "surface energy and work function", "of": {"face": "(1 0 0)", "terminations": ["Eu, with 2 Pt at 0.95 Å beneath it as cut", "2 Pt, with In at 0.96 Å beneath it as cut"]}, "method": {"name": "r²SCAN on a slab", "program": "dft", "known_error": "In our r²SCAN tests on four faces of Fe and Ni, work functions were 0.25 to 1.0 eV too low, and Fe's mean surface energy matched measurement; other magnets' are untested."}, "notes": ["The slab was started in the crystal's magnetic order, and no other was tried at the face.", "The surface stress is rough: in our test on one face of a metal, it went from 0.8 to 1.9 N/m with the mesh and the thickness.", "The moments are sizes, for each element's outermost atoms, however deep those lie. Each is within a sphere whose radius is about 0.4 of its atom's shortest bond, so a change in that bond at the face changes the value by that alone.", "The cut breaks 20.6 Eu–Pt (3.17 Å), 13.7 Pt–In (3.17 Å), 13.7 Pt–Pt (2.69 Å) and 6.9 Eu–In (3.31 Å) bonds per nm², for the two new faces together.", "The slab's two sides differ, so its energy and stress are their means, and any pair of numbers is in the order of the terminations.", "The slab is bare and stoichiometric. A learned potential (PET-OMat) chose its cut and starting positions, from which r²SCAN relaxed it, with its middle held. A reconstruction may have been missed, and no other thickness was tried.", "The values leave out spin–orbit coupling.", "The remaining notes are on the crystal's structure and ground state.", "r²SCAN puts Eu's filled 4f levels too high, which narrows the gap of a compound of divalent Eu or closes it, and its volume can be 5% too small. It also binds trivalent Eu too weakly, by about 0.6 eV for each Eu atom beyond its usual error, in our test against measurement.", "r²SCAN can choose the wrong magnetic order in a metal."], "caution": "The crystal's structure or ground state is in some doubt; see the notes after the results.", "values": {"mean_surface_energy_J_per_m2": 1.53, "work_function_eV": [2.56, 4.76], "mean_tensile_surface_stress_averaged_over_directions_N_per_m": 2.4, "outer_atoms_move_out_from_slab_middle_A": [{"Eu": -0.11}, {"Pt": -0.17}], "moment_within_spheres_of_topmost_atoms_μB": [{"Eu": 6.82}, {"Eu": 6.57}], "their_moment_within_spheres_in_the_crystal_μB": [{"Eu": 6.67}, {"Eu": 6.67}]}, "structure": {"cell": {"a": 7.64}, "sites": [["Eu", "4a", 0, 0, 0], ["Pt", "16e", 0.6244, 0.6244, 0.6244], ["In", "4c", 0.25, 0.25, 0.25]], "relaxed_in": "r²SCAN", "starting_structure": "a calculated one from the Materials Project", "slab": {"atoms": 18, "thickness_A": 11.5, "surface_cell": {"a": 5.4, "b": 5.4, "gamma": 90.0}}}, "ground_state": {"method": "r²SCAN", "program": "dft", "energy_above_hull_meV_per_atom": 13, "magnetic_order": "ferromagnetic"}, "notes_on_the_results": {"notes": ["Another cut of this face gives 1.33 J/m².", "Another cut of this face gives 1.43 J/m².", "The remaining notes are on the crystal's structure and ground state.", "Spin–orbit coupling takes the ground state's density of states at the Fermi level from 0.58 to 0.85 per eV per atom. So large a change may come from a sharp peak, and is then unreliable."]}, "run_times": {"this_property": ["The learned potential PET-OMat, first guess at the structure, which DFT may not use (6 atoms): 7 s on 4 vCPUs (AMD EPYC).", "The learned potential PET-OMat, screening and relaxations of candidate slabs, 3 runs (at most 96 atoms): from 45 s (1 face) to 2.2 min (7 faces) on 16 vCPUs (AMD EPYC), summing to 3.8 min.", "r²SCAN relaxation in a fixed cell, 7 runs (spin-polarised, cell with vacuum): from 40 s (18 atoms, 49 k-points, 4 steps) to 3.4 min (36 atoms, 25 k-points, 6 steps) on 16 vCPUs (Intel Xeon), summing to 16 min.", "r²SCAN single point, 9 runs (spin-polarised): from 50 s (18 atoms, 100 k-points, cell with vacuum) to 6.0 min (12 atoms, 900 k-points) on 16 vCPUs (Intel Xeon), summing to 30 min.", "r²SCAN single point, 3 runs (6 atoms, spin-polarised): from 2.3 min (1,500 k-points) to 3.1 min (1,920 k-points) on 4 vCPUs (Intel Xeon), summing to 7.9 min.", "Together these used 14 vCPU-hours.", "These runs were for 7 cuts of its faces together."]}}